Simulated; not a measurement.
{"material": "amorphous SiO₂/largely crystalline HfO₂ with an oxide layer of 50% Al and 50% La", "family": "dipole layers between amorphous silica and largely crystalline hafnia", "design": {"dopant": "Al", "codopant": "La", "share": 50}, "added_cations_1e14_per_cm2": {"Al": 3.63, "La": 3.63}, "method": "Learned potentials made this structure. NEP89 quenched the two films, and PET-MAD relaxed them, and then, with every mass set to 25 u, melted the middle of the stack at 5000 K, held it at 3200 K for 4.5 ps, cooled it to 1400 K in 9 ps and then to 100 K, and relaxed it. r²SCAN at 500 eV (PAW, Γ point, dipole correction) then relaxed it for up to 12 steps, towards 0.12 eV/Å. Atoms tagged 0 stayed where the potentials put them, and those tagged 2 moved as one body. The undoped stacks' and crystalline oxides' values were calculated beforehand in the DFT code, with the same PAW files. A threshold shift is the vacuum step of a blank, which is the same stack with a layer of HfO₂, less this stack's.", "check_against_measurements": "This method missed its check: for six elements, differences between mean shifts were 0.32 V off, where 0.25 was allowed and predicting no change gives 0.44. That supports a large change's direction, and not its size. The other quantities are unchecked. Measured with Al alone, in other stacks: +40 mV for each 10¹⁴/cm² (Suarez-Segovia et al., IEEE Electron Device Letters), and +0.12 V for 0.56 nm of its oxide (Zheng et al., IEEE Transactions on Electron Devices, 2022).", "limits": "There is no silicon channel, gate metal or fixed charge, and the layer was put at the interface by hand. The potentials have no explicit long-range electrostatics. PET-MAD's energies favour large dipoles more than r²SCAN's do, so it probably exaggerates differences between layers. The slab's free faces can set its gap. The melt's height is fixed by an assumed volume for each oxide, which the added thickness mostly repeats.", "note": "This is one small glass. Its step scatters from glass to glass by 0.6 to 1.2 V, depending on the layer, so only the mean of many is a prediction. A state's shares are as the DFT code divides it among the atoms, and another division would give other shares.", "zero_of_the_shifts": "The blank only adds HfO₂ to HfO₂, which should shift nothing, yet its vacuum step lies 0.26 ± 0.05 V from that of the stack with no layer, for an unknown cause. So the zero of these shifts is unsure by about that much, and those from the blank were mostly more negative than the measured ones.", "threshold_shift_of_all_cells_V": {"mean": -0.405, "standard_error": 0.08, "cells": 128, "mean_from_the_stack_with_no_layer": -0.14}, "r2SCAN": {"vacuum_step_hafnia_less_silica_eV": -1.37, "slab_gap_eV": 4.245, "highest_filled_state_shares": {"O": 0.95, "Si": 0.03, "Hf": 0.0, "La": 0.02, "Al": 0.0}, "lowest_empty_state_shares": {"O": 0.27, "Si": 0.01, "Hf": 0.32, "La": 0.41, "Al": 0.0}, "threshold_shift_V": -1.016, "largest_force_left_eV_per_angstrom": 0.08, "dopants": {"Al": {"effective_coordination_number": 3.91, "oxygen_bond_angstrom": 1.779, "share_of_its_oxygens_on_Si": 0.5, "share_of_its_oxygens_on_Hf": 0.56}, "La": {"effective_coordination_number": 6.23, "oxygen_bond_angstrom": 2.485, "share_of_its_oxygens_on_Si": 0.54, "share_of_its_oxygens_on_Hf": 0.61}}, "Si_O_Si_bridges": 40, "oxygens_on_one_Si": 17, "O_O_bonds": 0}, "structure_from_the_learned_potentials": {"cell_angstrom": [10.5, 10.5, 29.0], "elements": "O Si Si Si O O O Si O O O Si Si O Si O Si Si Si O Si O O Si O O O Si Si O O O O O Si O O Si O O Si O O O O Si O O Si O O O O Si O Si O O O Si Si O O Si O O O O O O O O Hf O O Hf O O O O Hf O O Hf Hf O Hf O O O Hf O Hf O O O O O Hf O Hf O O O Hf O O Hf O O Hf Hf O O Hf O O O O Hf Hf O O O O Hf O Hf O O Hf O O O Hf O O O Hf O Hf O O Hf La O Al O La O O Al La O O O O O O Al O O Al La", "tags": "11100011111001000110111001011001110001011000001100101011000001110010000121212211121221122211111221212111221211112122221122111122221211222222112111111111111111111111", "positions_angstrom": [[4.985, 2.938, 12.136], [6.619, 2.915, 12.115], [6.399, 7.4, 9.246], [1.159, 3.825, 6.043], [6.919, 7.622, 6.059], [6.469, 1.469, 6.281], [10.302, 4.44, 10.138], [10.411, 5.273, 11.537], [0.074, 4.677, 15.307], [8.044, 10.389, 11.396], [3.136, 7.773, 10.279], [8.874, 3.632, 6.369], [10.361, 4.846, 8.544], [2.247, 10.299, 13.142], [3.841, 4.795, 5.847], [1.033, 4.197, 7.63], [7.846, 0.888, 6.958], [8.137, 0.913, 10.165], [4.046, 9.094, 10.058], [4.77, 3.497, 5.448], [7.398, 6.049, 11.86], [10.04, 2.202, 13.939], [3.097, 7.638, 13.005], [8.081, 8.376, 6.943], [1.217, 0.791, 8.28], [0.96, 6.511, 11.637], [1.856, 8.238, 7.461], [7.339, 0.078, 16.432], [0.39, 0.066, 9.447], [8.982, 2.022, 6.662], [10.392, 9.069, 8.913], [6.929, 4.511, 12.157], [6.639, 6.902, 12.971], [9.035, 6.046, 12.003], [2.26, 1.358, 7.177], [3.602, 4.779, 7.446], [3.718, 9.927, 8.671], [0.467, 3.463, 14.197], [2.317, 4.683, 5.255], [9.752, 1.115, 9.922], [2.54, 0.5, 11.682], [7.567, 8.204, 8.502], [1.594, 2.268, 6.029], [10.159, 4.002, 5.417], [4.715, 6.122, 5.526], [6.066, 3.047, 6.331], [5.557, 8.537, 10.017], [7.345, 2.262, 10.809], [0.318, 7.854, 7.936], [0.245, 6.421, 8.71], [1.338, 10.432, 10.76], [8.157, 9.908, 6.402], [2.624, 2.155, 11.613], [4.162, 3.597, 8.389], [0.368, 4.374, 12.8], [3.064, 9.062, 13.854], [7.372, 3.883, 5.807], [3.384, 2.216, 7.99], [7.768, 0.681, 8.543], [3.17, 9.232, 7.294], [5.41, 7.195, 6.535], [3.931, 3.861, 9.926], [7.002, 6.357, 10.318], [3.619, 3.464, 11.455], [5.585, 6.609, 8.05], [2.811, 0.039, 6.401], [3.915, 10.272, 11.187], [9.612, 7.793, 6.816], [8.996, 4.578, 7.691], [4.389, 8.449, 6.603], [5.712, 3.369, 7.903], [2.227, 8.494, 15.167], [4.238, 10.413, 23.316], [6.964, 1.838, 19.931], [5.711, 10.414, 21.932], [5.49, 8.731, 18.776], [2.946, 8.671, 23.689], [8.231, 6.912, 21.737], [9.352, 6.665, 16.512], [6.148, 9.241, 16.988], [8.245, 3.551, 19.26], [8.234, 3.413, 21.738], [3.673, 5.788, 17.861], [4.239, 3.414, 23.319], [6.823, 5.166, 22.223], [6.998, 6.458, 17.913], [2.446, 3.252, 19.343], [5.706, 6.915, 21.929], [0.14, 1.663, 23.74], [0.139, 8.665, 23.742], [2.754, 6.964, 19.545], [1.867, 5.178, 19.978], [5.344, 1.857, 18.677], [6.99, 4.858, 15.339], [7.194, 9.765, 14.953], [2.985, 10.415, 21.731], [5.386, 8.662, 23.745], [8.782, 4.187, 17.273], [9.49, 3.413, 23.32], [3.452, 8.533, 18.079], [1.572, 5.168, 22.217], [4.74, 10.444, 19.359], [4.611, 3.5, 15.639], [9.564, 5.314, 19.287], [1.576, 1.666, 22.216], [0.455, 6.917, 21.927], [7.045, 8.57, 20.032], [6.826, 1.664, 22.225], [8.572, 10.0, 17.381], [9.666, 2.295, 19.164], [10.21, 8.678, 17.074], [0.112, 5.12, 17.401], [5.71, 3.415, 21.932], [6.95, 5.153, 20.117], [1.575, 8.666, 22.215], [0.46, 10.415, 21.926], [0.137, 5.165, 23.742], [5.384, 5.165, 23.745], [2.78, 5.6, 15.26], [6.609, 2.875, 15.642], [9.488, 6.914, 23.319], [8.237, 10.408, 21.739], [4.419, 3.614, 19.434], [1.844, 8.671, 20.12], [1.629, 1.53, 20.091], [2.546, 10.405, 19.123], [2.983, 3.416, 21.735], [9.493, 10.412, 23.318], [8.197, 5.166, 23.693], [8.2, 1.666, 23.694], [5.432, 5.237, 18.688], [2.943, 5.17, 23.688], [6.063, 1.163, 16.929], [9.596, 8.197, 19.003], [6.824, 8.664, 22.222], [2.979, 6.924, 21.733], [0.458, 3.416, 21.927], [2.947, 1.667, 23.688], [4.236, 6.916, 23.317], [5.387, 1.664, 23.745], [8.315, 6.889, 19.639], [6.951, 2.334, 13.602], [8.197, 8.664, 23.695], [3.147, 7.182, 16.442], [5.029, 5.533, 13.968], [10.071, 8.82, 15.057], [2.854, 3.872, 15.852], [4.789, 6.995, 19.653], [0.4, 6.898, 14.25], [5.007, 7.262, 15.582], [3.295, 4.987, 12.037], [2.697, 6.694, 11.563], [9.388, 0.168, 19.621], [0.925, 10.059, 17.96], [1.795, 3.874, 17.437], [1.967, 3.048, 14.613], [1.221, 6.968, 17.432], [3.308, 1.671, 18.232], [6.466, 3.559, 17.888], [7.917, 5.619, 16.6], [4.498, 9.588, 14.309], [8.076, 1.44, 15.768], [5.724, 8.844, 15.259], [8.841, 0.386, 13.586]]}, "structure_after_r2SCAN": {"cell_angstrom": [10.5, 10.5, 29.0], "elements": "O Si Si Si O O O Si O O O Si Si O Si O Si Si Si O Si O O Si O O O Si Si O O O O O Si O O Si O O Si O O O O Si O O Si O O O O Si O Si O O O Si Si O O Si O O O O O O O O Hf O O Hf O O O O Hf O O Hf Hf O Hf O O O Hf O Hf O O O O O Hf O Hf O O O Hf O O Hf O O Hf Hf O O Hf O O O O Hf Hf O O O O Hf O Hf O O Hf O O O Hf O O O Hf O Hf O O Hf La O Al O La O O Al La O O O O O O Al O O Al La", "tags": "11100011111001000110111001011001110001011000001100101011000001110010000121212211121221122211111221212111221211112122221122111122221211222222112111111111111111111111", "positions_angstrom": [[4.998, 2.886, 12.102], [6.641, 2.825, 12.021], [6.412, 7.388, 9.243], [1.159, 3.825, 6.043], [6.919, 7.622, 6.059], [6.469, 1.469, 6.281], [10.256, 4.317, 10.071], [10.41, 5.119, 11.46], [0.216, 4.334, 15.144], [8.048, 10.266, 11.284], [3.156, 7.713, 10.224], [8.874, 3.632, 6.369], [10.361, 4.846, 8.544], [2.245, 10.228, 13.16], [3.841, 4.795, 5.847], [1.033, 4.197, 7.63], [7.846, 0.888, 6.958], [8.155, 0.856, 10.128], [4.047, 9.054, 10.039], [4.77, 3.497, 5.448], [7.427, 5.977, 11.833], [10.169, 1.947, 13.695], [2.871, 7.539, 12.935], [8.081, 8.376, 6.943], [1.217, 0.791, 8.28], [0.963, 6.341, 11.486], [1.856, 8.238, 7.461], [7.438, -0.295, 16.137], [0.402, 0.054, 9.446], [8.982, 2.022, 6.662], [10.392, 9.069, 8.913], [6.936, 4.429, 12.042], [6.656, 6.8, 12.964], [9.065, 5.9, 12.003], [2.26, 1.358, 7.177], [3.602, 4.779, 7.446], [3.718, 9.927, 8.671], [0.6, 3.185, 13.995], [2.317, 4.683, 5.255], [9.768, 1.099, 9.934], [2.54, 0.421, 11.696], [7.567, 8.204, 8.502], [1.594, 2.268, 6.029], [10.159, 4.002, 5.417], [4.715, 6.122, 5.526], [6.066, 3.047, 6.331], [5.564, 8.512, 10.021], [7.336, 2.186, 10.717], [0.318, 7.854, 7.936], [0.245, 6.421, 8.71], [1.331, 10.367, 10.77], [8.157, 9.908, 6.402], [2.64, 2.07, 11.56], [4.162, 3.597, 8.389], [0.437, 4.187, 12.659], [3.007, 8.925, 13.822], [7.372, 3.883, 5.807], [3.384, 2.216, 7.99], [7.768, 0.681, 8.543], [3.17, 9.232, 7.294], [5.41, 7.195, 6.535], [3.942, 3.839, 9.922], [7.05, 6.353, 10.304], [3.613, 3.386, 11.428], [5.585, 6.609, 8.05], [2.811, 0.039, 6.401], [3.906, 10.194, 11.196], [9.612, 7.793, 6.816], [8.996, 4.578, 7.691], [4.389, 8.449, 6.603], [5.712, 3.369, 7.903], [2.233, 8.326, 15.166], [4.364, 9.958, 22.99], [7.135, 1.393, 19.612], [5.837, 9.959, 21.605], [5.638, 8.264, 18.418], [3.072, 8.215, 23.362], [8.357, 6.457, 21.41], [9.531, 6.343, 16.272], [6.321, 8.851, 16.653], [8.363, 3.152, 18.974], [8.36, 2.958, 21.412], [3.801, 5.394, 17.52], [4.364, 2.958, 22.992], [6.949, 4.711, 21.896], [7.111, 6.123, 17.624], [2.567, 2.792, 19.054], [5.832, 6.459, 21.603], [0.265, 1.208, 23.413], [0.265, 8.209, 23.415], [2.854, 6.514, 19.229], [1.966, 4.723, 19.655], [5.475, 1.424, 18.396], [7.105, 4.573, 15.119], [7.277, 9.48, 14.619], [3.111, 9.959, 21.404], [5.512, 8.207, 23.418], [8.874, 3.875, 17.002], [9.616, 2.958, 22.993], [3.593, 8.143, 17.823], [1.698, 4.713, 21.891], [4.932, 9.999, 19.032], [4.739, 3.228, 15.478], [9.677, 4.922, 19.046], [1.702, 1.21, 21.889], [0.58, 6.461, 21.6], [7.133, 8.132, 19.73], [6.952, 1.208, 21.898], [8.703, 9.646, 17.079], [9.846, 1.974, 18.808], [10.336, 8.358, 16.794], [0.261, 4.743, 17.218], [5.836, 2.959, 21.606], [7.058, 4.736, 19.791], [1.701, 8.211, 21.888], [0.586, 9.96, 21.599], [0.263, 4.71, 23.415], [5.51, 4.71, 23.418], [2.856, 5.295, 15.012], [6.785, 2.573, 15.477], [9.614, 6.459, 22.992], [8.362, 9.952, 21.412], [4.538, 3.206, 19.098], [1.969, 8.22, 19.816], [1.736, 1.068, 19.791], [2.72, 9.95, 18.862], [3.109, 2.961, 21.408], [9.619, 9.956, 22.992], [8.323, 4.711, 23.366], [8.325, 1.211, 23.367], [5.544, 4.822, 18.35], [3.069, 4.714, 23.362], [6.157, 0.773, 16.63], [9.693, 7.844, 18.711], [6.95, 8.209, 21.896], [3.105, 6.468, 21.406], [0.584, 2.961, 21.6], [3.073, 1.211, 23.361], [4.361, 6.46, 22.991], [5.513, 1.208, 23.418], [8.434, 6.509, 19.33], [7.024, 2.196, 13.451], [8.323, 8.208, 23.368], [3.237, 6.868, 16.193], [5.11, 5.17, 13.84], [10.114, 8.506, 14.774], [2.97, 3.562, 15.633], [4.901, 6.544, 19.335], [0.527, 6.571, 14.063], [5.072, 6.957, 15.35], [3.288, 4.908, 12.0], [2.689, 6.599, 11.465], [9.579, -0.162, 19.313], [1.059, 9.68, 17.726], [1.923, 3.466, 17.173], [2.121, 2.777, 14.332], [1.372, 6.559, 17.279], [3.442, 1.228, 17.974], [6.615, 3.126, 17.628], [8.082, 5.33, 16.326], [4.516, 9.309, 14.161], [8.203, 1.096, 15.536], [5.847, 8.485, 14.89], [9.028, 0.06, 13.388]]}, "run_times": ["melt and quench of 2 cells with the learned potential PET-MAD, 64 runs (164 atoms): 2,289 to 4,539 s each on 4 vCPUs (AMD EPYC, Intel Xeon).", "r²SCAN relaxation, 128 runs (164 atoms): 127 to 995 s each on 16 vCPUs (AMD EPYC, Intel Xeon).", "HSE06 single point, 4 runs (164 atoms): 463 to 758 s each on 16 vCPUs (AMD EPYC)."]}